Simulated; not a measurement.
{"formula": "HfTe2", "space_group": "P-3m1", "property": "sound speeds, the Debye temperature, and rough estimates of the thermal conductivity", "method": {"name": "Christoffel's equation for sound, starting from the crystal as relaxed in LAK", "program": "VASP 6.6.1", "run_in": "LAK", "by_quantity": ["Debye temperature, longitudinal speed of sound, transverse speed of sound: LAK, from the elastic constants"], "in_general": "The elastic constants, from strained cells in the ground state's own method, give the speeds and the Debye temperature. Cahill's model gives the conductivity of a glass, and Slack's formula a rough one for the crystal, with no scattering calculated and the anharmonicity guessed from Poisson's ratio. In our test on 51 measured crystals, with r²SCAN's elastic constants, Slack's was typically off by a factor of 2.6, either way. The ground state's own program gives the stresses. Our own scripts fit the elastic constants to them, and apply the published formulas.", "caveats": ["LAK has no long-range dispersion forces, so any speed that rests on contacts between neutral layers, chains or molecules is unsure."]}, "notes": ["LAK has no long-range dispersion forces, so any speed that rests on contacts between neutral layers, chains or molecules is unsure."], "structure": {"cell": {"a": 4.075, "c": 7.118}, "sites": [["Hf", "1a", 0, 0, 0], ["Te", "2d", "1/3", "2/3", 0.2449]], "relaxed_in": "LAK", "starting_structure": "a calculated one from the Materials Project"}, "values": {"longitudinal_sound_speed_of_a_polycrystal_in_km/s": 2.45, "shear_sound_speed_of_a_polycrystal_in_km/s": 1.45, "Debye_mean_of_the_sound_speeds_in_km/s": 1.45, "highest_sound_speed_in_any_direction_in_km/s": 3.29, "lowest_sound_speed_in_any_direction_in_km/s": 0.95, "acoustic_impedance_of_a_polycrystal_in_MRayl": 17.2, "Debye_temperature_from_the_elastic_constants_in_K": 133, "least_lattice_thermal_conductivity_at_300_K_by_Cahill's_model_in_W/(m_K)": 0.28, "lattice_thermal_conductivity_at_300_K_by_Slack's_formula_in_W/(m_K)": 2.9}, "notes_on_the_results": {"notes": ["Sound, from the elastic constants by VASP's LAK: in a polycrystal 2.45 km/s lengthwise and 1.45 in shear, from a bulk modulus of 22.5 GPa, a shear modulus of 14.7 GPa and a density of 7.03 g/cm³. Its acoustic impedance is 17.2 MRayl.", "The three waves' speeds in km/s are 3.29, 2.08 and 0.95 along a; 1.84, 0.96 and 0.96 along c. Over all directions they range from 0.95 to 3.29.", "Debye temperature: 133 K, from a mean speed of 1.45 km/s, which is over the single crystal's directions and weights the slowest waves most.", "Cahill's model gives 0.28 W/(m K) at 300 K for the conductivity that its lattice would have as a glass, which is roughly the least that it could have.", "Slack's formula gives 2.9 W/(m K) at 300 K, for 3 atoms in the primitive cell and a Grüneisen parameter of 1.41, which is only guessed from Poisson's ratio, 0.23. No scattering of phonons was calculated."]}, "run_times": {"this_calculation": ["The learned potential PET-OMat, finite-difference Hessian to precondition DFT's relaxation, 4 runs (3 atoms): 9 s each on 4 vCPUs (AMD EPYC), summing to 36 s.", "VASP, LAK relaxation in a fixed cell for the elastic constants, 4 runs (3 atoms, 3,564 k-points, 3 steps): 5.6 to 5.8 min each on 32 vCPUs, summing to 23 min.", "Together these used 12 vCPU-hours."]}}